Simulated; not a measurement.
{"formula": "SrZnGe2O6", "space_group": "C2/c", "property": "refractive index and optical absorption", "method": {"name": "r²SCAN by independent particles, moved to HSE06's gap, without excitons, local fields, phonons or spin–orbit coupling", "program": "dft", "known_error": "In our tests on 54 crystals with direct gaps over 1.2 eV, it missed the refractive index measured below the gap by 3% on average, while Abbe numbers were about a quarter too high, and absorption near the edge was often only half the measured."}, "notes": ["The remaining notes are on the crystal's structure and ground state.", "The gap in r²SCAN is typically 20 to 30% too narrow, by our tests."], "values": {"refractive_index_at_long_wavelengths": 1.72, "electronic_permittivity": 2.94, "refractive_index_at_589_nm": 1.74, "refractive_index_at_589_nm_by_polarisation": {"at 4° from a": 1.72, "along b": 1.73, "nearly perpendicular to the ab plane": 1.76}, "birefringence_at_long_wavelengths": 0.043, "birefringence_at_589_nm": 0.044, "abbe_number": 44, "onset_of_direct_absorption_at_1_per_μm_eV": 4.82, "onset_above_band_gap_eV": 0.1, "onset_of_direct_absorption_at_10_per_μm_eV": 5.75, "direct_absorption_at_589_nm_per_μm": 0, "efficiency_of_an_ideal_solar_cell_0.5_μm_thick_by_direct_absorption_percent": 0.0}, "structure": {"cell": {"a": 10.23, "b": 10.454, "c": 5.773, "beta": 110.64}, "sites": [["Sr", "4e", 0, 0.1131, 0.25], ["Zn", "4e", 0, 0.7703, 0.25], ["Ge", "8f", 0.1912, 0.4209, 0.1859], ["O", "8f", 0.1077, 0.278, 0.077], ["O", "8f", 0.1265, 0.0899, 0.697], ["O", "8f", 0.1441, 0.4628, 0.4464]], "relaxed_in": "r²SCAN", "starting_structure": "a calculated one from the Alexandria database"}, "ground_state": {"method": "r²SCAN", "program": "dft", "energy_above_hull_meV_per_atom": 67, "magnetic_order": "none"}, "notes_on_the_results": {"notes": ["Every transition is moved up by 1.20 eV, which makes the least direct gap 4.78 eV, as in HSE06. The band gap in HSE06 is 4.72 eV, and without phonons nothing is absorbed between the two.", "The transition across r²SCAN's least direct gap, at Γ, is allowed: its Kane energy 2|p|²/m is 1.71 eV, as a mean over polarisations. Another strong transition lies only 0.09 eV higher, and isn't counted.", "Some polarisation reaches 1 per μm at 4.78 eV, and at 5.01 eV all of them do, a spread of 0.23 eV. The first polarisation lies at 21° from a and the last at 39° from c, 87° apart.", "Up to 12 eV, the mean ε₂, smoothed, has peaks of 2.5 at 9.4 eV and 3.2 at 11.2 eV.", "The onsets share the error of HSE06's gap. In our tests on crystals other than halides to which it gave 4 to 6 eV, HSE06 missed 14 measured band gaps by 0.4 eV on average, nearly always too narrow, and 28 edges of absorption by as much, either way."]}, "run_times": {"this_property": ["HSE06 single point with band energies (20 atoms, 24 k-points, bands at 5 k-points): 27 s on 16 vCPUs (AMD EPYC).", "r²SCAN single point with independent-particle optics, 2 runs (20 atoms, 60 k-points): 29 s (1 k-point for the optics, 46 empty bands) and 9.2 min (72 empty bands) on 4 vCPUs (AMD EPYC).", "Together these used 46 vCPU-minutes."]}}